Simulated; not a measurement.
{"formula": "C6H11N3", "space_group": "C2/c", "property": "effective masses", "method": {"name": "r²SCAN+rVV10 without spin–orbit coupling or phonons, as the bare bands' conductivity masses, averaged over each edge's carriers at 300 K", "program": "The DFT code and BoltzTraP2 26.3.1"}, "notes": ["A carrier's mass is the harmonic mean over directions.", "The distance to the next band is the least at one k-point, among the states within 0.1 eV of the edge.", "Coordinates of k are in the reciprocal axes of the conventional cell.", "The remaining notes are on the crystal's structure and ground state.", "In a crystal of molecules, the gap in r²SCAN+rVV10 was typically 35 to 45% narrower than by G₀W₀ in our tests."], "values": {"electron_mass_mₑ": 5.1, "electron_masses_by_direction_mₑ": {"along c": 2.7, "along b": 5.8, "normal to the bc plane": 20}, "electron_density_of_states_mass_mₑ": 6.2, "effective_density_of_conduction_states_at_300_K_per_cm3": 3.9e+20, "conduction_bottom_at": "near k = (0, 0.15, 0)", "distance_to_the_next_conduction_band_eV": 0.06, "hole_mass_mₑ": 12, "hole_masses_by_direction_mₑ": {"at 5° from [101]": 7.4, "along b": 14, "at 23° from c": 19}, "hole_density_of_states_mass_mₑ": 11, "effective_density_of_valence_states_at_300_K_per_cm3": 8.9e+20, "valence_top_at": "zone-boundary point k = (1, 0, 0)", "distance_to_the_next_valence_band_eV": 0.0}, "structure": {"cell": {"a": 18.629, "b": 7.373, "c": 9.602, "beta": 101.21}, "sites": [["C", "8f", 0.049, 0.2235, 0.0972], ["C", "8f", 0.0766, 0.3555, -0.0039], ["C", "8f", 0.1001, 0.0807, 0.6864], ["C", "8f", 0.1586, 0.1373, 0.0509], ["C", "8f", 0.1558, 0.2173, 0.6544], ["C", "8f", 0.2286, 0.1232, 0.6586], ["H", "8f", 0.0089, 0.1883, 0.4318], ["H", "8f", 0.0447, 0.3409, 0.8872], ["H", "8f", 0.0459, 0.1421, 0.6764], ["H", "8f", 0.0605, 0.2759, 0.207], ["H", "8f", 0.072, 0.4965, 0.0274], ["H", "8f", 0.1162, 0.0299, 0.7958], ["H", "8f", 0.137, 0.2745, 0.5484], ["H", "8f", 0.1619, 0.3268, 0.7321], ["H", "8f", 0.2321, 0.2841, 0.3751], ["H", "8f", 0.2481, 0.4186, 0.2321], ["H", "8f", 0.2653, 0.0922, 0.0396], ["N", "8f", 0.0951, 0.067, 0.0851], ["N", "8f", 0.1529, 0.3031, 0.002], ["N", "8f", 0.2185, 0.0318, 0.0621]], "relaxed_in": "r²SCAN+rVV10", "starting_structure": "a measured one from the Crystallography Open Database"}, "ground_state": {"method": "r²SCAN+rVV10", "program": "dft", "energy_above_hull_meV_per_atom": 141, "magnetic_order": "none"}, "notes_on_the_results": {"notes": ["The remaining notes are on the crystal's structure and ground state.", "Its volume ends 6% smaller than in the measured structure from which it began. The calculation leaves out thermal and zero-point expansion."], "on_the_method": {"known_error": "We have no test on crystals of molecules or on bands as narrow as its electrons' and holes', whose masses depend strongly on the functional, and whose real carriers often hop as small polarons."}}, "run_times": {"this_property": ["r²SCAN+rVV10 single point with band energies, 7 runs (80 atoms, 15 k-points): from 6 s (bands at 16 k-points) to 2.5 min (bands at 255 k-points) on 16 vCPUs, summing to 5.5 min.", "BoltzTraP2, band interpolation and Boltzmann transport (80 atoms, 8 bands, 493 irreducible k-points): 11 s on 4 vCPUs (AMD EPYC).", "Together these used 89 vCPU-minutes."]}}